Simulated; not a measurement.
{"formula": "Zn3Te2Se", "space_group": "Cc", "property": "refractive index and optical absorption", "method": {"name": "r²SCAN+rVV10 by independent particles, moved to HSE06's gap, without excitons, local fields, phonons or spin–orbit coupling", "program": "dft", "known_error": "In our tests on 54 crystals with direct gaps over 1.2 eV, it missed the refractive index measured below the gap by 3% on average, while Abbe numbers were about a quarter too high, and absorption near the edge was often only half the measured."}, "notes": ["The onsets share the error of HSE06's gap. In our tests on 150 semiconductors to which it gave 1 to 4 eV, HSE06 missed the measured gap by 0.3 eV on average, and was up to about 1 eV too narrow in ionic ones.", "The remaining notes are on the crystal's structure and ground state.", "The gap in r²SCAN+rVV10 is typically 20 to 30% too narrow, by our tests.", "With spin–orbit coupling a gap in r²SCAN+rVV10 is usually too narrow, so it needn't be nearer the real one than the gap without."], "caution": "Some of these results are doubtful; see the notes after them.", "values": {"refractive_index_at_long_wavelengths": 2.66, "electronic_permittivity": 7.08, "refractive_index_at_589_nm": 2.92, "refractive_index_at_589_nm_by_polarisation": {"along b": 2.91, "at 31° from a": 2.91, "at 12° from c": 2.92}, "birefringence_at_long_wavelengths": 0.003, "birefringence_at_589_nm": 0.013, "abbe_number": null, "onset_of_direct_absorption_at_1_per_μm_eV": 2.3, "onset_above_band_gap_eV": 0.07, "onset_of_direct_absorption_at_10_per_μm_eV": 3.38, "direct_absorption_at_589_nm_per_μm": 0, "efficiency_of_an_ideal_solar_cell_0.5_μm_thick_by_direct_absorption_percent": 15.8}, "structure": {"cell": {"a": 7.269, "b": 12.589, "c": 7.265, "beta": 109.43}, "sites": [["Zn", "4a", 0, 0.0751, 0], ["Zn", "4a", 0.0044, 0.2396, 0.5187], ["Zn", "4a", 0.0268, 0.4165, 0.0199], ["Te", "4a", 0.3847, 0.0846, 0.1374], ["Te", "4a", 0.3854, 0.253, 0.6371], ["Se", "4a", 0.3853, 0.42, 0.1382]], "relaxed_in": "r²SCAN+rVV10", "starting_structure": "a calculated one from the Alexandria database"}, "ground_state": {"method": "r²SCAN+rVV10", "program": "dft", "energy_above_hull_meV_per_atom": 13, "magnetic_order": "none"}, "notes_on_the_results": {"notes": ["Every transition is moved up by 0.51 eV, which makes the least direct gap 2.23 eV, as in HSE06. That is also its band gap.", "The transition across r²SCAN+rVV10's least direct gap, at Γ, is allowed: its Kane energy 2|p|²/m is 4.41 eV, as a mean over polarisations. Another strong transition lies only 0.05 eV higher, and isn't counted.", "The polarisations' onsets lie close together: their spread, from where one reaches 1 per μm to where all do, is 0.07 eV.", "Up to 9 eV, the mean ε₂, smoothed, has a peak of 19 at 5.6 eV.", "The mean index rises by 0.2176 from 656 to 486 nm, for an Abbe number of 8.8, which doesn't count, since the crystal absorbs at or near those wavelengths.", "Sunlight (AM1.5G) offers 10.1 mA/cm² above the band gap of 2.23 eV, of which a film 500 nm thick on a mirror, with no reflection at its front, absorbs 8.9. With only the radiative loss of a perfect absorber with that gap, a film's efficiency would be 15.8%.", "Spin–orbit coupling, which is left out, narrows the least direct gap by 0.24 eV, and may move the onsets by as much. The absorption at 589 nm could then be much stronger."]}, "run_times": {"this_property": ["HSE06 single point with band energies (12 atoms, 36 k-points, bands at 2 k-points): 41 s on 16 vCPUs (AMD EPYC).", "r²SCAN+rVV10 single point with independent-particle optics, 2 runs (12 atoms, 4×4×4 k-mesh): 71 s (1 k-point for the optics, 22 empty bands) and 16 min (57 empty bands) on 4 vCPUs (AMD EPYC).", "Together these used 81 vCPU-minutes."]}}